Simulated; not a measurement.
{"formula": "Cu3N", "space_group": "Pm-3m", "property": "surface energy and band edges", "of": {"face": "(1 0 0)", "termination": "half a plane of Cu, with Cu2N at 1.89 Å beneath it as cut"}, "method": {"name": "r²SCAN on a slab, with HSE06 for the band edges that are marked so", "program": "dft", "known_error": "In our tests on ten faces, ionisation energies were on average 0.4 eV off in HSE06 and 0.8 in r²SCAN, and up to 1.1 and 1.7 too low (MgO), and seven faces' affinities 0.3 and 0.4 eV off on average, and up to 0.9 and 1.2; the surface energy is untested."}, "notes": ["The band edges given are the crystal's own.", "The surface stress is rough: in our test on one face of a metal, it went from 0.8 to 1.9 N/m with the mesh and the thickness.", "The cut leaves half of one plane on each side, and a face that ends in a whole plane can have very different values.", "The cut breaks 27.9 Cu–Cu (2.68 Å) and 7.0 Cu–N (1.89 Å) bonds per nm², for the two new faces together.", "The Cu–Cu pairs were taken for bonds by their distances alone. Here those atoms are at most weakly bonded to each other, so those pairs are better read as contacts.", "The slab is bare and stoichiometric. A learned potential (PET-OMat) chose its cut and starting positions, from which r²SCAN relaxed it, with its middle held. A reconstruction may have been missed."], "caution": "Some of these results are doubtful; see the notes after them.", "structure": {"cell": {"a": 3.788}, "sites": [["Cu", "3c", 0, 0.5, 0.5], ["N", "1b", 0.5, 0.5, 0.5]], "relaxed_in": "r²SCAN", "starting_structure": "a measured one from the Crystallography Open Database", "slab": {"atoms": 48, "thickness_A": 22.7, "surface_cell": {"a": 3.79, "b": 7.58, "gamma": 90.0}}}, "values": {"surface_energy_J_per_m2": 1.38, "ionisation_energy_eV": 3.55, "electron_affinity_eV": 3.31, "ionisation_energy_hse06_eV": 3.08, "electron_affinity_hse06_eV": 2.21, "work_function_eV": 3.53, "gap_at_face_eV": 0.0, "tensile_surface_stress_averaged_over_directions_N_per_m": 1.6, "outer_atoms_move_out_from_slab_middle_A": {"Cu": -0.04}}, "measured": ["Measured on Cu3N (Pm-3m): work function 5.06 eV."], "ground_state": {"method": "r²SCAN", "program": "dft", "energy_above_hull_meV_per_atom": 242, "magnetic_order": "none"}, "notes_on_the_results": {"notes": ["The face has states of its own at the Fermi level. Moments or a larger reconstruction could open a gap and lower the energy.", "HSE06 was run on a mesh that is coarse for a slab with no gap, so its band edges are less sure.", "HSE06 changes the step in potential across the face by 1.2 eV, far more than usual, so its band edges are less sure.", "Another cut of this face, which the learned potential puts about as low or lower, wasn't calculated to the end or failed a check.", "The remaining notes are on the crystal's structure and ground state.", "Learned potentials relaxed some other structures of this formula and put them higher, and DFT didn't calculate them, so one may still be lower.", "In r²SCAN, a gap as narrow as this crystal's is often half the real one, or less."]}, "run_times": {"this_property": ["The learned potential PET-OMat, first guess at the structure, which DFT may not use (4 atoms): 10 s on 4 vCPUs (AMD EPYC).", "The learned potential PET-OMat, screening and relaxations of candidate slabs, 4 runs (at most 128 atoms): from 80 s (1 face) to 5.8 min (7 faces) on 16 vCPUs (AMD EPYC), summing to 12 min.", "r²SCAN single point, 15 runs: from 20 s (48 atoms, 16 k-points, cell with vacuum) to 5.9 min (80 atoms, 56 k-points, cell with vacuum) on 16 vCPUs, summing to 23 min.", "r²SCAN single point, 6 runs: from 6 s (8 atoms, 320 k-points) to 44 s (8 atoms, 2,025 k-points) on 4 vCPUs (AMD EPYC), summing to 2.2 min.", "r²SCAN relaxation in a fixed cell, 9 runs (cell with vacuum): from 15 s (32 atoms, 18 k-points, 4 steps) to 5.3 min (80 atoms, 25 k-points, 5 steps) on 16 vCPUs, summing to 14 min.", "HSE06 single point with band energies (4 atoms, 256 k-points, bands at 1 k-point): 6 s on 16 vCPUs (AMD EPYC).", "HSE06 single point, 2 runs: 4 s (4 atoms, 256 k-points) and 15 min (32 atoms, 18 k-points, cell with vacuum) on 16 vCPUs (AMD EPYC).", "HSE06 single point (56 atoms, 9 k-points, cell with vacuum): 33 min on 32 vCPUs (AMD EPYC).", "r²SCAN single point with band energies, 2 runs (4 atoms, bands at 1 k-point): 4 s (256 k-points) and 4 s (500 k-points) on 4 vCPUs (AMD EPYC).", "HSE06 single point, unfinished (48 atoms, 16 k-points, cell with vacuum): 5.0 h on 16 vCPUs (AMD EPYC).", "Together these used 115 vCPU-hours.", "These runs were for 4 cuts of its faces together."]}}